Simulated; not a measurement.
{"formula": "Tc(CO)3(OH)·H2O", "space_group": "I-4", "property": "relaxed structure and formation energy", "method": {"name": "r²SCAN+rVV10", "program": "dft", "known_error": "On molecular and organic crystals with hydrogen in our tests, none with a Hubbard U, it put 14 formation energies 0.1 eV per atom below their measured enthalpies, and made volumes 5% too small, on average. Its competing phases and elements may have used any of our builds. Put on one zero, their energies agreed within 0.13 meV per atom in nine of ten, but about one magnetic run in fifty ended in another state."}, "notes": ["The hull is built from a list of measured and predicted phases of these elements, in the same method. Most of those were relaxed by a learned potential and then loosely by DFT, which in a few left the potential's cell as it was.", "In our tests the cohesive energies of 22 transition metals missed by 0.4 eV per atom on average, and a compound carries its elements' errors in proportion.", "The density takes Tc's mass number as 98.", "The formation energy leaves out zero-point energy, which matters with so much hydrogen.", "The cohesive energy is relative to free atoms, and not to free molecules.", "A label such as H1 counts that element's sites, in the structure's order.", "The formation energy is relative to hcp Tc, H₂ molecules, graphite and O₂ molecules.", "Technetium has no stable isotope, so this crystal is radioactive.", "In a crystal of molecules, the gap in r²SCAN+rVV10 was typically 35 to 45% narrower than by G₀W₀ in our tests."], "structure": {"cell": {"a": 11.473, "c": 8.718}, "sites": [["Tc", "8g", 0.035, 0.1473, 0.1356], ["H", "8g", 0.0149, 0.2986, 0.6374], ["H", "8g", 0.0361, 0.1835, 0.8306], ["H", "8g", 0.0717, 0.3848, 0.7508], ["C", "8g", 0.0255, 0.165, 0.3497], ["C", "8g", 0.0388, 0.7061, 0.1198], ["C", "8g", 0.1783, 0.2264, 0.1415], ["O", "8g", 0.0067, 0.3293, 0.7403], ["O", "8g", 0.0274, 0.1114, 0.8894], ["O", "8g", 0.0154, 0.1804, 0.48], ["O", "8g", 0.0815, 0.6156, 0.1066], ["O", "8g", 0.2271, 0.7675, 0.3526]], "relaxed_in": "r²SCAN+rVV10", "before_relaxation": {"source": "a measured one from the Crystallography Open Database", "space_group": "I-4", "cell": {"a": 11.772, "c": 9.062}, "sites": [["Tc", "8g", 0.0346, 0.1441, 0.1298], ["H", "8g", 0.0299, 0.2933, 0.6508], ["H", "8g", 0.0396, 0.1775, 0.8388], ["H", "8g", 0.0635, 0.3954, 0.7412], ["C", "8g", 0.0322, 0.1619, 0.3391], ["C", "8g", 0.0388, 0.7124, 0.1199], ["C", "8g", 0.1728, 0.2263, 0.1304], ["O", "8g", 0.0147, 0.3247, 0.7354], ["O", "8g", 0.0271, 0.108, 0.8933], ["O", "8g", 0.0278, 0.1773, 0.4625], ["O", "8g", 0.0802, 0.6236, 0.1093], ["O", "8g", 0.2244, 0.7561, 0.3663]]}}, "values": {"formation_energy_eV_per_atom": -0.982, "energy_above_hull_meV_per_atom": 107, "cohesive_energy_eV_per_atom": 5.23, "band_gap_eV": 3.27, "gap_is_direct": true, "least_direct_gap_eV": 3.27, "density_g_per_cm3": 2.51, "volume_Å3_per_atom": 11.95, "magnetic_order": "none", "dimensions_of_bonding": 0, "is_polar": false, "nearest_neighbours_Å": {"H–O": 0.97, "C–O": 1.15, "Tc–C": 1.88}, "neighbours": {"Tc": "3 C (2 at 1.88 and 1 at 1.89 Å) and 3 O (1 at 2.18, 1 at 2.19 and 1 at 2.20 Å) [TcC₃O₃ octahedron, uneven bonds, angles 74 to 103°]", "H1, H2 and H3": "1 O at 0.97 to 0.98 Å, facing 1 O at 1.80 to 1.93 Å (O–H···O 156 to 169°)", "C1, C2 and C3": "1 O at 1.15 to 1.16 Å and 1 Tc at 1.88 to 1.89 Å (O–C–Tc 176 to 178°)", "O1": "2 H at 0.97 and 0.98 Å (104° apart)", "O2": "1 H at 0.98 Å and 3 Tc (1 at 2.18, 1 at 2.19 and 1 at 2.20 Å)", "O3, O4 and O5": "1 C at 1.15 to 1.16 Å"}, "shortest_distances_of_other_pairs_Å": {"Tc–Tc": 3.41}, "lowest_mixture_of_other_formulas": [{"formula": "H2O", "space_group": "R-3", "share_of_atoms": 0.375, "formation_energy_eV_per_atom": -1.067, "structure_is_from": "the Materials Project"}, {"formula": "TcO2", "space_group": "Pbcn", "share_of_atoms": 0.25, "formation_energy_eV_per_atom": -1.719, "structure_is_by_analogy": true}, {"formula": "CO2", "space_group": "Pa-3", "share_of_atoms": 0.188, "formation_energy_eV_per_atom": -1.384, "structure_is_from": "the Materials Project"}, {"formula": "C", "share_of_atoms": 0.188}], "energy_above_that_mixture_meV_per_atom": 107}, "measured": ["Measured at an unlisted temperature: a = 11.772 Å and c = 9.062 Å (Journal of the American Chemical Society, 2006; COD 4110373). The relaxed volume is 8.6% smaller. In the measured cell, the relaxed fractional coordinates put every atom within 0.23 Å of its measured place."], "notes_on_the_results": {"notes": ["DFT reaches this structure both by itself and after a learned potential has taken the relaxation's first steps. No distortion of lower symmetry was looked for, except any that an order of spins or orbitals brings, so the crystal may be unstable against one.", "Its volume ends 9% smaller than in the measured structure from which it began. The calculation leaves out thermal and zero-point expansion.", "Through its 3 O, Tc shares edges with 3 Tc. That count leaves out C.", "The strongest bonds, judged by their lengths, form separate Tc₄H₄C₁₂O₁₆ and H₂O groups, and the shortest contact between those is H–O at 1.80 Å. That joins two of one kind of part, and not parts of different kinds. Between atoms other than H it is O–O at 2.78 Å.", "No other structure of this formula was found to lie lower.", "No moments survive from a start with parallel spins.", "The band gap is direct, at the zone-boundary point k = (0.5, 0.5, 0). The valence bands are as high at the zone-boundary point k = (0.5, 0, 0.5), to within 0.01 eV. Here k is in the reciprocal axes of the conventional cell."]}, "run_times": {"relaxation_and_ground_state": ["The learned potential PET-MAD, first guess at the structure, which DFT may not use (48 atoms): 15 s on 4 vCPUs (Intel Xeon).", "r²SCAN+rVV10 single point, 2 runs (48 atoms, 3×3×3 k-mesh, spin-polarised): 17 to 20 s each on 16 vCPUs.", "r²SCAN+rVV10 relaxation, 4 runs (48 atoms): from 15 s (3×3×3 k-mesh, 6 steps) to 38 s (96 k-points, 2 steps) on 16 vCPUs, summing to 94 s.", "r²SCAN+rVV10 single point with band energies, 2 runs (48 atoms, 3×3×3 k-mesh): 16 s (bands at 27 k-points) and 19 s (bands at 28 k-points) on 16 vCPUs (AMD EPYC).", "Together these used 45 vCPU-minutes."]}}